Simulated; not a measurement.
{"step": "Hf(HBr)(NH2)* → Hf(NH2)* + HBr*", "face": "HfN(100)", "about": "Part of a network of reactions for the thermal atomic layer deposition of HfN on itself. The slab was cut from the crystal at rev-vdW-DF2's lattice (a = 4.529 Å), and is 6.9 Å thick, with its lowest 50% of atoms held and Hf and N outermost. In rev-vdW-DF2 it had the lowest surface energy of 6 endings with the film's own formula, of 6 low-index faces that aren't polar, each in its smallest cell. In rev-vdW-DF2's tests of this slab with Cl, CO and an adatom, a finer k-mesh than the energies' moved an energy of adsorption by up to 0.02 eV (1.1%), a wider cell (where the site was the same) by 0.01 eV (0.6%), and more held layers by 0.07 eV (3.0%), where the percentages are of those energies' mean size. Its low work function can bring the program's warning of density in the vacuum, but 7.5 Å more vacuum moved the energies of NH₃, NH₂ and Br by at most 0.001 eV (0.1% of their binding). Vibrations are taken on a rigid slab, so by the reduced mass the stretch of a bond to one of its N, other than H's, can be a quarter or more too low.", "method": "Plane-wave PAW DFT in our DFT code. rev-vdW-DF2 made the structures and vibrations, from starts that learned potentials proposed, and r²SCAN+rVV10, optB88-vdW and RPBE are single points on those structures. optB88-vdW is close kin to rev-vdW-DF2, so their agreement shows little, and RPBE has no dispersion, so it binds large fragments too weakly. A star marks what is adsorbed. Each fragment is alone in its cell on a clean face, where a film that grows is crowded and rough. Energies are electronic, with no zero-point energy unless they say so. The slab is Hf40N40, with its lowest 40 atoms held, in a cell of 1.03 nm² by 25 Å, with a dipole correction. Its k-mesh is 2×2 shifted for structures and 3×3 for energies, which are extrapolated from a Gaussian smearing of 0.2 eV. Each energy had a search for lower electronic states. rev-vdW-DF2's also tested for a magnet, and the other methods have spin only where it found one. Wavenumbers are with the slab held still, so by the reduced mass the stretch of a bond to one of its atoms is too low, by up to about half where that atom is much the lighter. Reactants and products are each at their lowest found, and apart, from runs that aren't among those timed here. Atoms count as bonded within 1.22 times the sum of their covalent radii plus 0.1 Å, and hollows of different stacking aren't told apart.", "search": "The learned potential PET-MAD began 18 scans and 40 guesses with the bonds half made, and refined the lowest, which it also tried at 24 other places. Another learned potential climbed from 32 copies of the lowest tops. DFT tried 2 of the lowest paths, and a lower one may exist. Moves between sites and conformers are taken to be faster than the step. One calculator jumped between all these structures, which is the likely cause of any warning on its trajectory's energy.", "known_errors": ["Against 15 barriers of small molecules on Ru, Rh, Ir and NiAl, derived from measurements (three are those of functionals that match molecular beams, one of them RPBE), the mean absolute error was 0.41 eV (46% of the mean size) in rev-vdW-DF2, 0.50 (55%) in r²SCAN+rVV10, 0.35 (39%) in optB88-vdW and 0.16 (18%) in RPBE. On average rev-vdW-DF2 put the 7 from the gas 0.56 eV (77%) too low, the 5 splittings on the surface 0.29 eV (31%) too low and the 3 recombinations 0.28 eV (22%) too high. In rev-vdW-DF2, 29 differences between them of over 0.2 eV (0.87 on average) were 58% off, and 86% had the right sign. So rev-vdW-DF2 missed our pass mark (0.2 eV and 25%, with differences under 50% off and 85% right in sign). RPBE met it. Trends between faces are barely tested. No measured case had a halogen, a precursor or a large ligand, or was on Mo or a silicide.", "In all 26 whole reactions that were checked against tabulated enthalpies (of metal halides, carbonyls and RuO₄), all four methods put the way from the gaseous precursor to the film too far uphill, by a mean 1.6 to 1.9 eV a molecule (47% to 57% of the mean size). Their spread doesn't show this error, and how it's shared among the steps is unknown.", "A random 162 steps were searched again on PET-MAD alone, about three times as hard and from another seed. In rev-vdW-DF2 its top was over 0.1 eV lower (about 14% of a typical barrier) in 24, and that much higher in 11. Only 10 of the lower ones were converged saddles that lead to the products, and those were at most 0.5 eV lower.", "As a test of the program alone, VASP made r²SCAN+rVV10 single points on the same structures for 1099 steps of smaller fragments without spin. Its barriers differed from our DFT code's by a mean 0.004 eV (0.6% of their mean size), and by at most 0.03."], "outcome": "On the lowest proposed path DFT couldn't converge this step's saddle, so the barrier is only an estimate, which may be too high or too low. The top is no stationary point: DFT relaxed it with its reacting coordinates held where PET-MAD's path was highest, and with springs on any other bond within the adsorbate that was about to part. ", "in_rev-vdW-DF2": {"apart": {"Hf(NH2)*": "Hf to 4 Hf and 1 N; N to 1 Hf"}, "along_the_path": {"top": {"eV_against_the_top_on_the_structures_mesh": 0.0, "parting_Hf1–Br2_Å": 3.69, "bonded": "Hf to 4 Hf and 1 N; N to 1 Hf"}}, "at_the_top": {"bonds_to_the_slab_Å": {"Hf1–N(s)": [2.07], "Hf1–Hf(s)": [3.09, 3.1, 3.1, 3.1], "N4–Hf(s)": [2.31]}, "own_bonds_Å": {"Br2–H3": 1.58, "Hf1–N4": 2.14, "N4–H5": 1.03, "N4–H6": 1.03}, "bader_charge_e": -0.23, "bader_charges_e": {"Hf1": 0.83, "Br2": -0.37, "H3": -0.03, "N4": -1.35, "H5": 0.34, "H6": 0.34}, "work_function_eV": {"clean": 2.87, "with_it": 3.11}, "d_band_centre_of_the_bonded_atoms_when_clean_eV": 1.44, "moment_of_the_cell_μB": 0.79, "largest_move_of_a_slab_atom_Å": 0.14, "wavenumbers_cm-1": "42i 38 47 64 81 127 153 206 258 311 443 464 591 615 1302 1449 3283 3370", "structure_Å": "Hf1 0.00 0.00 2.03; Br2 0.37 3.55 2.93; H3 0.14 4.78 3.91; N4 -0.95 -1.90 2.29; H5 -0.40 -2.66 2.73; H6 -1.89 -1.90 2.72; Hf(s) 2.06 -1.04 -0.03; Hf(s) -1.04 -2.09 -0.01; Hf(s) 1.03 2.05 -0.06; Hf(s) -2.06 1.02 -0.04; N(s) -0.01 -0.02 -0.04"}}, "notes": ["Hf(HBr)(NH2)* has no energy, as it relaxed to Hf(NH2)Br* + H*.", "HBr* has no energy, as it relaxed to Br* + H*."], "run_times": ["a search for a fragment's poses with the learned potential PET-MAD (86 atoms): 591 s on 16 vCPUs (Intel Xeon).", "a search for a step's saddles with the learned potential PET-MAD (86 atoms): 1,307 s on 16 vCPUs (Intel Xeon).", "rev-vdW-DF2 search for a saddle and its ends in our DFT code, with the learned potential PET-MAD choosing the steps (86 atoms): 12,287 s on 16 vCPUs (Intel Xeon).", "rev-vdW-DF2 relaxation of a slab in our DFT code (80 atoms): 41 s on 16 vCPUs (AMD EPYC).", "rev-vdW-DF2 single point on a slab in our DFT code, with a search for lower electronic states, 3 runs (80 to 86 atoms): 50 to 940 s each on 16 vCPUs (AMD EPYC, Intel Xeon).", "r²SCAN+rVV10 single point on a slab in our DFT code, with a search for lower electronic states, 2 runs (80 to 86 atoms): 185 to 913 s each on 16 vCPUs (AMD EPYC).", "optB88-vdW single point on a slab in our DFT code, with a search for lower electronic states, 2 runs (80 to 86 atoms): 68 to 567 s each on 16 vCPUs (AMD EPYC, Intel Xeon).", "RPBE single point on a slab in our DFT code, with a search for lower electronic states, 2 runs (80 to 86 atoms): 60 to 482 s each on 16 vCPUs (AMD EPYC, Intel Xeon).", "searches for saddles and their ends with a learned potential, and not DFT (86 atoms): 38 s on one shared H100.", "rev-vdW-DF2 force constants of an adsorbate by finite differences in our DFT code (86 atoms): 2,550 s on 16 vCPUs (Intel Xeon)."]}